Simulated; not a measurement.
{"formula": "Pd4CuAu", "space_group": "P4/mmm", "property": "plasma frequency and Fermi velocity", "method": {"name": "r²SCAN", "program": "The DFT code and BoltzTraP2 26.3.1", "known_error": "In our tests on 28 metals, its plasma frequencies missed the measured ones by 13% in the median and were mostly too high, most of all in the magnets Fe and FeSn, at 1.7 and 2.6 times the measured."}, "notes": ["BoltzTraP2 interpolated the bands from 1377 irreducible k-points. The sums over the Fermi surface are at 300 K, without spin–orbit coupling. The plasma frequency is Drude's, unscreened. All electrons are taken to have one mean free path λ, which isn't calculated. Correlations that make electrons heavier are left out."], "structure": {"cell": {"a": 2.775, "c": 11.525}, "sites": [["Pd", "2g", 0, 0, 0.3198], ["Pd", "2h", 0.5, 0.5, 0.1486], ["Cu", "1a", 0, 0, 0], ["Au", "1d", 0.5, 0.5, 0.5]], "relaxed_in": "r²SCAN", "starting_structure": "a calculated one from the Alexandria database"}, "values": {"plasma_frequency_eV": 5.66, "rms_fermi_velocity_1e5_m_per_s": 3.99, "resistivity_times_mean_free_path_1e-16_ohm_m2": 7.92, "lowest_plasma_frequency_eV": 5.1, "highest_plasma_frequency_eV": 5.92, "resistivity_times_mean_free_path_along_best_axis_1e-16_ohm_m2": 7.12, "resistivity_times_mean_free_path_along_worst_axis_1e-16_ohm_m2": 10.2}, "ground_state": {"method": "r²SCAN", "program": "dft", "energy_above_hull_meV_per_atom": 13, "magnetic_order": "none"}, "notes_on_the_results": {"notes": ["The plasma frequency is 5.92 eV in the ab plane and 5.10 along c, with a root mean square of 5.66. On their own k-mesh, these sums have 1.14 states per eV and atom at the Fermi level.", "The resistivity times λ is 7.12 × 10⁻¹⁶ Ω m² in the ab plane and 10.2 along c, with a harmonic mean of 7.92."]}, "run_times": {"this_property": ["r²SCAN single point with band energies, 5 runs (6 atoms, 484 k-points): from 13 s (bands at 98 k-points) to 30 s (bands at 320 k-points) on 4 vCPUs (AMD EPYC), summing to 1.8 min.", "r²SCAN single point with band energies, 3 runs (6 atoms, 484 k-points): from 9 s (bands at 546 k-points) to 10 s (bands at 689 k-points) on 16 vCPUs (AMD EPYC), summing to 28 s.", "BoltzTraP2, band interpolation and Boltzmann transport, 4 runs (6 atoms, 13 bands): from 15 s (98 irreducible k-points) to 36 s (1,377 irreducible k-points) on 4 vCPUs (AMD EPYC), summing to 89 s.", "Together these used 21 vCPU-minutes."]}}